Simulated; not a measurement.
{"formula": "Sr3SiP4", "space_group": "Pnma", "property": "elastic stiffness", "method": {"name": "r²SCAN, from the stresses under strains of about 1% with the atoms relaxed, at 0 K", "program": "dft", "known_error": "In our tests of r²SCAN on semiconductors and insulators without moments, the bulk modulus was typically 6% from the measured one (167 crystals), and the shear modulus 4%, mostly too high (57)."}, "notes": ["The constants are the independent ones, in Voigt's notation, with x along a and y in the plane of a and b.", "The first three moduli are a polycrystal's, as Hill's means of Reuss's and Voigt's bounds, and they give the sound speeds and the Debye temperature. The hydrostatic bulk modulus is a single crystal's, in the limit of zero pressure. The minimum conductivity is Cahill's estimate of what vibrations alone would carry in the same solid fully disordered, at high temperature, and isn't the crystal's.", "An elastically stable crystal can still have unstable vibrations.", "The remaining notes are on the crystal's structure and ground state.", "The gap in r²SCAN is typically 20 to 30% too narrow, by our tests."], "structure": {"cell": {"a": 8.101, "b": 10.204, "c": 9.522}, "sites": [["Sr", "4c", 0.1668, 0.25, 0.0823], ["Sr", "8d", 0.0408, 0.5482, 0.3106], ["Si", "4c", 0.2705, 0.25, 0.5473], ["P", "4c", 0.0496, 0.25, 0.4073], ["P", "4c", 0.2065, 0.25, 0.7695], ["P", "8d", 0.1247, 0.5461, 0.9676]], "relaxed_in": "r²SCAN", "starting_structure": "a calculated one from the Alexandria database"}, "values": {"bulk_modulus_GPa": 48.3, "shear_modulus_GPa": 31.4, "young_modulus_GPa": 77.5, "poisson_ratio": 0.23, "elastically_stable": true, "elastic_constants_GPa": {"C11": 89.1, "C12": 36.6, "C13": 14.1, "C22": 106, "C23": 27.8, "C33": 89.5, "C44": 28.9, "C55": 22.1, "C66": 42.1}, "density_g_per_cm3": 3.5, "hydrostatic_bulk_modulus_GPa": 47.6, "bulk_modulus_bounds_GPa": [47.6, 49.0], "shear_modulus_bounds_GPa": [30.5, 32.3], "universal_anisotropy_index": 0.33, "bulk_over_shear_modulus": 1.54, "young_moduli_along_x_y_z_GPa": [76.2, 85.0, 81.9], "linear_compressibilities_along_x_y_z_per_TPa": [8.05, 4.43, 8.53], "longitudinal_sound_speed_km_per_s": 5.08, "transverse_sound_speed_km_per_s": 3.0, "mean_sound_speed_km_per_s": 3.32, "debye_temperature_K": 340, "minimum_lattice_thermal_conductivity_W_per_m_K": 0.73}, "ground_state": {"method": "r²SCAN", "program": "dft", "energy_above_hull_meV_per_atom": 60, "magnetic_order": "none"}, "run_times": {"this_property": ["r²SCAN relaxation in a fixed cell for the elastic constants, 7 runs (32 atoms, 36 k-points): from 27 s to 1.8 min (both of those: 6 steps) on 16 vCPUs, summing to 6.9 min."]}}